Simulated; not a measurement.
{"formula": "FeSe", "space_group": "P4/nmm", "property": "relaxed structure and ground state", "method": {"name": "vdW-DF-cx", "program": "VASP 6.6.1", "in_general": "The crystal is relaxed with density functional theory in VASP, a plane-wave PAW code, using vdW-DF-cx, a nonlocal van der Waals functional, with spin. DFT starts from a learned potential's guess (PET-MAD or PET-OMat) where that lies near the starting structure, and from the starting structure too where the guess goes far. A few collinear magnetic orders are tried wherever a moment survives, and the relaxation keeps the starting symmetry unless such an order lowers it. All this is at 0 K, for perfectly ordered crystals, without zero-point energy, spin–orbit coupling or a Hubbard U. VASP gives the energies, forces and stresses, and our own optimiser moves the atoms and the cell, with the stress corrected for the finite cutoff.", "caveats": ["This functional's exchange is a GGA's, which makes a magnetic insulator's gap far too narrow, or closes it. In our test rev-vdW-DF2 gave NiCl₂ 1.0 eV, where HSE06 gave 4.2.", "The ground state's runs didn't search the filling of the open d or f shell, so a state of lower energy, perhaps with a gap, may have been missed."]}, "notes": ["This functional's exchange is a GGA's, which makes a magnetic insulator's gap far too narrow, or closes it. In our test rev-vdW-DF2 gave NiCl₂ 1.0 eV, where HSE06 gave 4.2."], "structure": {"origin_choice": 2, "cell": {"a": 3.636, "c": 5.533}, "sites": [["Fe", "2a", 0.75, 0.25, 0], ["Se", "2c", 0.25, 0.25, 0.2658]], "relaxed_in": "vdW-DF-cx", "starting_structure": "a measured one from the Crystallography Open Database", "before_relaxation": {"space_group": "P4/nmm", "origin_choice": 2, "cell": {"a": 3.774, "c": 5.522}, "sites": [["Fe", "2a", 0.75, 0.25, 0], ["Se", "2c", 0.25, 0.25, 0.2653]]}}, "values": {"volume_Å3_per_atom": 18.29, "density_g_per_cm3": 6.12, "formation_energy_eV_per_atom": -0.276, "band_gap_eV": 0.0, "magnetic_order": "antiferromagnetic", "net_spin_moment_μB_per_formula_unit": 0.0, "largest_atomic_spin_moment_μB": 1.77}, "measured": ["Measured at 295 K: a = 3.774 Å and c = 5.522 Å (Greenfield et al., Chemistry of Materials, 2014; COD 4002152). The relaxed volume is 7.0% smaller. In the measured cell, the relaxed fractional coordinates put every atom within 0.01 Å of its measured place."], "notes_on_the_results": {"notes": ["Relaxed FeSe: space group P4/nmm, 4 atoms in the primitive cell, 18.29 Å³ per atom, 6.12 g/cm³", "Neighbours: Fe has 4 Se at 2.34 Å and 4 Fe at 2.57 Å [FeSe₄ tetrahedron, angles 102 to 113°]. Se has 4 Fe at 2.34 Å.", "The strongest bonds, judged by their lengths, form layers, and the shortest contact between those is Se–Se at 3.65 Å.", "DFT ends in this structure both from the starting structure and from a learned potential's guess.", "Formation energy: −0.276 eV per atom, from ferromagnetic bcc Fe (space group Im-3m) and trigonal Se (space group P3_121).", "Magnetism: antiferromagnetic, with no net moment. Spins are opposed in 3/4 of the Fe–Fe pairs at 2.57 Å and in half at 3.64 Å. The moments within atomic spheres, whose radii are about 0.4 of each atom's shortest bond and so grow with it, are Fe ±1.77 μB.", "This is the lowest state found from 25 collinear starts. On one structure close to the final one, rougher runs with fewer k-points give the states these energies in meV per Fe, by the share of Fe–Fe pairs that are opposed: this order (3/4 at 2.57 Å and none at 5.53 Å), −96; half at 2.57 Å and none at 5.53 Å, −89; half at 2.57 Å and all at 5.53 Å, −87; all at 2.57 Å and all at 5.53 Å, −53; parallel (0.2 μB on Fe), 0. With each relaxed and with the full k-points, this state lies 53 meV per Fe below the state without moments. The list leaves out further states, from −53 up.", "This order strains the crystal by up to 0.6% and shifts atoms by up to 0.01 Å, which is averaged out in the structure above.", "Band gap (vdW-DF-cx): none, as the valence and conduction bands overlap, by at least 0.10 eV. The density of states at the Fermi level, averaged over about 0.1 eV, is 0.27 per eV per atom."]}, "run_times": {"this_calculation": ["VASP, vdW-DF-cx single point, 27 runs (light settings): from 18 s (4 atoms, 288 k-points) to 34 min (8 atoms, 144 k-points, spin-polarised) on 16 vCPUs, summing to 77 min.", "VASP, vdW-DF-cx single point, 5 runs (16 atoms, spin-polarised, light settings): from 3.0 min (96 k-points) to 7.3 min (72 k-points) on 32 vCPUs, summing to 23 min.", "The learned potential PET-OMat, finite-difference Hessian to precondition DFT's relaxation, 30 runs: from 7 s to 15 s (both of those: 4 atoms) on 4 vCPUs, summing to 4.9 min.", "VASP, vdW-DF-cx relaxation, 22 runs (spin-polarised): from 2.6 min (4 atoms, 256 k-points, 5 steps) to 21 min (8 atoms, 1,024 k-points, 3 steps) on 16 vCPUs, summing to 3.4 h.", "VASP, vdW-DF-cx relaxation, 8 runs (16 atoms, spin-polarised): from 15 min (64 k-points, 5 steps) to 61 min (512 k-points, 6 steps) on 32 vCPUs, summing to 5.2 h.", "VASP, vdW-DF-cx single point with band energies (16 atoms, 512 k-points, bands at 381 k-points, spin-polarised): 54 min on 32 vCPUs (Intel Xeon).", "Together these used 282 vCPU-hours."]}}